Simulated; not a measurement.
{"formula": "TiPt3", "space_group": "Pm-3m", "property": "electron–phonon coupling and superconductivity", "method": {"name": "Harmonic phonons and their coupling to the electrons by linear response in PBEsol, with spin–orbit coupling, and then the isotropic Eliashberg equations, with an assumed μ* of 0.13, the conventional value (arXiv:cond-mat/9604124), which we take at the phonons' root mean square energy", "program": "dft", "known_error": "In our tests on 11 heavy superconductors it gave 0.4 to 3.4 times the measured transition temperatures, and typically 0.8 times."}, "notes": ["The mesh of phonons stands for a supercell 12 Å wide. The electrons' smearing of 0.4 eV, with which the phonons were calculated, can hide a weak charge-density wave. For the sums over the Fermi surface, the phonons and their coupling were interpolated onto a much denser mesh.", "A transition temperature of zero means that none was found down to 0.1 K.", "It's in PBEsol since we don't run r²SCAN's linear response with spin–orbit coupling."], "caution": "Some of these results are doubtful; see the notes after them.", "structure": {"cell": {"a": 3.921}, "sites": [["Ti", "1a", 0, 0, 0], ["Pt", "3c", 0, 0.5, 0.5]], "relaxed_in": "r²SCAN", "starting_structure": "a measured one from the Crystallography Open Database"}, "values": {"electron_phonon_coupling_lambda": 0.09, "lambda_by_the_element_that_moves": {"Ti": 0.02, "Pt": 0.07}, "three_lowest_branches_share_of_lambda_percent": 26, "most_strongly_coupled_share_of_the_zone_that_gives_half_of_lambda_percent": 19, "superconducting_temperature_K": 0.0, "superconducting_temperature_at_other_mu_star_K": {"0.10": 0, "0.16": 0}, "superconducting_temperature_anisotropic_K": 0.0, "sommerfeld_coefficient_with_phonon_enhancement_mJ_per_K2_per_mol_of_formula_units": 2.4, "states_of_both_spins_at_fermi_level_per_eV_per_atom": 0.23, "plasma_energy_eV": 2.2, "root_mean_square_fermi_speed_1e6_m_per_s": 0.34, "coupling_weighted_logarithmic_mean_phonon_energy_meV": 16, "coupling_weighted_root_mean_square_phonon_energy_meV": 18, "lambda_times_mean_square_phonon_energy_meV2": 29, "phonon_energy_below_which_half_of_lambda_lies_meV": 18, "highest_phonon_energy_meV": 33}, "ground_state": {"method": "r²SCAN", "program": "dft", "energy_above_hull_meV_per_atom": 0, "magnetic_order": "none"}, "notes_on_the_results": {"notes": ["The values aren't for the structure given, but for the one to which it relaxes again in PBEsol without spin–orbit coupling, where its volume is 1.6% smaller.", "The density of states is averaged over much less than 0.1 eV, and a mean over that range differs from it.", "With an eighth of the points on the mesh for the Fermi surface, λ comes out 1% higher. The full mesh's density of states is within 3% of the converged one. The phonons' own mesh wasn't refined. The phonons were calculated directly at none of the wavevectors that would double the primitive cell, so an instability there could be missed."]}, "run_times": {"this_property": ["PBEsol single point (4 atoms, 128 k-points): 1 s on 4 vCPUs (AMD EPYC 9R45).", "PBEsol relaxation, 2 runs (4 atoms, 4 steps): 6 s (686 k-points) and 8 s (3,456 k-points) on 4 vCPUs.", "PBEsol+SOC DFPT electron–phonon coupling with its ground state, Boltzmann resistivity and Eliashberg equations (4 atoms, 9×9×9 k-mesh, 3×3×3 q-mesh, 26×26×26 fine k- and q-mesh): 3.7 min on 60 vCPUs (Intel Xeon).", "Together these used 3.8 vCPU-hours."]}}